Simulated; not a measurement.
{"property": "capture of carriers at a defect's level", "host": "β-Si₃N₄", "formula": "Si3N4", "space_group": "P6_3/m", "defect": "Hf on a site of Si next to Hf on a site of Si", "symbol": "Hf_Si–Hf_Si", "level": "(-1/-2)", "series": ["Capture at the levels of Hf_Si–Hf_Si in β-Si₃N₄", "Capture at the (-1/-2) level of Hf_Si in β-Si₃N₄, alone and with a neighbouring defect"], "method": "Every value is calculated by DFT, and not measured, in our plane-wave PAW DFT code. Each is under its method's name: the screened hybrid HSE06; DD-r²SCAN, which is r²SCAN with a share of 1/ε∞ = 0.248 of unscreened exact exchange; the middle-range hybrid HISS; or plain r²SCAN, whose gap is too narrow. The cell has 168 sites, on r²SCAN's lattice, with one mean-value k-point and smooth cutoffs centred on 480 eV (HSE06 and HISS) and 510 eV (DD-r²SCAN and r²SCAN). Each charge's start came from a search of many sites, shapes and spins in r²SCAN and HSE06, on an earlier build. HSE06 relaxed those starts. To find two states that a downhill path joins, one charge's structure is then given the other charge and relaxed. Each method relaxed both states at those spins, and followed each along the line through the minima, with closed shells kept unpolarised. Lower electronic states were searched for at both minima's structures, and not at the other points. The points take a looser SCF tolerance than the default, which moved a test's energy by under 0.2 meV. Where the carrier leaves its orbital on the defect, the difference of the two curves is extended as a straight line. Levels have Kumagai and Oba's correction (Phys. Rev. B 89, 195205), and count from that method's own band edges. The ions beyond the cell are added, as a second vibration that a point charge displaces, to the relaxation energies, Huang–Rhys factors, light, barriers and cross-sections. Cross-sections follow Alkauskas, Yan and Van de Walle (Phys. Rev. B 90, 075202), on each method's anharmonic curves. All take HSE06's electron–phonon coupling with the bands within 26 meV of the edge, uncorrected for the cell's charge, and a point charge's Sommerfeld factor at HSE06's harmonic mean mass. That analysis is by our own code. There is no spin–orbit coupling, dispersion term, vibrational entropy or narrowing of the gap by vibrations.", "lab_check": {"result": "This kind missed most of the marks that were set before it was compared with measurements. Only its levels passed. The figures are HSE06's, mostly for Si, Ge and GaN, and no gate oxide or silicon nitride was checked.", "levels": "Passed in HSE06 and DD-r²SCAN, and missed in the other two. 55 of 57 were found, and missed by 0.13 eV on average (10% of the gap), and by up to 0.67. DD-r²SCAN's missed by 0.13, HISS's by 0.18 and r²SCAN's by 0.28. Differences within a host missed by 0.14 eV, which is 90% of their mean size, though those over 0.2 eV had the right sign in 93% of pairs. The only three in oxides (Ga₂O₃ and ZnO) were all about 0.4 eV too shallow (34 to 71% of their depth). HSE06's gaps of GaN and AlN are 8% too narrow, and the other hybrids' 5 to 16% too wide. Oxides' gaps may be further off.", "relaxation_energies": "Missed. 20 were too large by 0.17 eV on average (53% of the measured mean), as an offset and not a factor, and the other hybrids' were larger still. In GaN about 0.07 eV of that comes from how the measured ones are defined. Changes within a host were good to 28%, and those over 0.1 eV had the right sign in 96% of pairs. Ten phonon energies were 37% too low, largely as they leave out the ions beyond the cell.", "light": "Missed. All 16 energies were too low, by 0.45 eV on average (17%; DD-r²SCAN's missed by 12% and HISS's by 11%) and by up to 1.3 in ZnO, though changes over 0.2 eV within a host all had the right sign. Ten widths in GaN were within 11% on average, but their order was unreliable.", "cross_sections": "Missed badly. 30 of 44 got a value. The 16 that release under three times their relaxation energy were off by a median factor of 10, and by up to 10⁵. The other 14 were off by a median factor of about 6,000, and by up to 10¹⁰ or more, nearly all too low, as were all 7 at attractive centres.", "barriers": "Missed. The cross-sections' own had a value for only 11, which missed by 0.02 eV on average, or as much as their size. Of the 16 classical barriers on the curves, 8 were under 0.1 eV, and the rest were 0.12 to 2.3 eV. So a high barrier or a small cross-section here doesn't show that the real capture is slow."}, "known_error": "A random sample, of 69 levels of 25 defects, was repeated in HSE06 in a cell about twice as large, at one k-point. In gaps over 2 eV the levels moved by 0.3% of the gap on average, the relaxation energies by 1.5% of their mean and the barriers by 5% of theirs. In narrower gaps those were 1.3%, 7% and 27%, the last mostly in a few cases. Cross-sections typically moved under twofold, but at worst by over 10⁵ (in Ge). By the later, fuller set of those repeats, about one in nine distances between the minima, and one in seven Huang–Rhys factors, moved by 10% or more. Searching 26 crossings in all coordinates changed their barriers by about 20% of their mean, and lowered 5 by over 0.1 eV. In a small cell, VASP's HSE06 repeated 172 sums of the two relaxation energies to 0.3% of their mean in the wider gaps, and to 0.5% in the narrower. In one more it ended in another electronic state, and was 55% higher. A barrier that rests on an extended curve is rough. Searching 61 defects again, with three times the random moves, found a lower state at 7 of their 183 stable charges (4%).", "definitions": "Q is the mass-weighted distance along the straight line from the higher charge's minimum (x = 0) to the lower's (x = 1). A charge's relaxation energy is its energy at the other's structure above its own minimum. Its phonon energy is from the cell's curvature along Q about that minimum, and its Huang–Rhys factor counts the phonons in its relaxation. A barrier on the curves is the least classical energy at which the two states meet, with the carrier at its band's edge. Tunnelling or a crossing off the line can make a real activation energy far lower, and a repulsive centre's field adds to it. Marcus's is (released − λ)²/4λ, for the mean relaxation energy λ, where the two are within twofold. A capture is inverted if it releases more than the final charge's relaxation energy. Light's energies are vertical ones, between the level and that band's edge. They're given where they lie in the gap and both charges keep the carrier on the defect, and don't show that it glows. A width is at half height, for a Gaussian. It takes one vibration along the line for all those in the cell, and so is narrower than they would give wherever soft and stiff ones both take part. A cross-section is for direct capture by many phonons alone, into one final structure, and is the coefficient over √(3kT/m), with the density-of-states mass. It leaves out capture through excited or hydrogen-like states, other vibrations, Auger capture and light, so a real one can be far larger. The carrier is taken to be in its band, though many oxides trap holes by themselves. A host's atom between the sites, with an empty site beside it, has sometimes just swung aside by about 1 Å, with its bonds whole. A small v is a vacancy.", "notes_with_values_in_HSE06_unless_they_name_another_method": ["Some of these results are doubtful; see the notes after them."], "band_gap_eV": {"HSE06": 5.77, "DD-r²SCAN": 6.95, "HISS": 6.62, "r²SCAN": 4.99}, "level_above_valence_band_eV": {"HSE06": 4.8, "DD-r²SCAN": 5.51, "HISS": 5.47, "r²SCAN": 4.24}, "distance_between_the_minima_u½Å": {"HSE06": 4.26, "DD-r²SCAN": 2.53, "HISS": 2.52, "r²SCAN": 4.18}, "longest_move_of_an_atom_Å": {"HSE06": 0.67, "DD-r²SCAN": 0.3, "HISS": 0.28, "r²SCAN": 0.66}, "part_of_each_relaxation_energy_from_ions_beyond_the_cell_eV": 0.21, "states": [{"charge": -1, "net_spin_μB": 1, "structure_in_HSE06": "One Hf lies on a 4-fold site of Si, with 5 N at 1.97 to 2.75 Å. One Hf lies on a 4-fold site of Si, with 5 N at 1.98 to 2.79 Å. Those two atoms are 3.04 Å apart.", "relaxation_energy_eV": {"HSE06": 1.99, "DD-r²SCAN": 1.29, "HISS": 1.32, "r²SCAN": 1.9}, "phonon_energy_meV": {"HSE06": 33, "DD-r²SCAN": 38, "HISS": 39, "r²SCAN": 33}, "Huang_Rhys_factor": {"HSE06": 55.0, "DD-r²SCAN": 30.0, "HISS": 30.0, "r²SCAN": 53.0}}, {"charge": -2, "net_spin_μB": 0, "structure_in_HSE06": "One Hf lies 0.32 Å from a 4-fold site of Si, with 5 N at 1.99 to 2.75 Å. One Hf lies 0.30 Å from a 4-fold site of Si, with 5 N at 1.99 to 2.90 Å. Those two atoms are 3.01 Å apart. Of the host's other atoms, these have drawn together: Si–N from 3.11 to 2.07 Å.", "relaxation_energy_eV": {"HSE06": 0.94, "DD-r²SCAN": 0.95, "HISS": 0.97, "r²SCAN": 0.88}, "phonon_energy_meV": {"HSE06": 36, "DD-r²SCAN": 37, "HISS": 37, "r²SCAN": 35}, "Huang_Rhys_factor": {"HSE06": 22.0, "DD-r²SCAN": 22.0, "HISS": 22.0, "r²SCAN": 21.0}}], "electron_capture": {"reaction": "Hf_Si–Hf_Si(-1) + e⁻ → Hf_Si–Hf_Si(-2)", "centre": "repulsive", "energy_released_eV": {"HSE06": 0.96, "DD-r²SCAN": 1.44, "HISS": 1.15, "r²SCAN": 0.75}, "barrier_on_the_curves_eV": {"HSE06": 0.0, "HISS": 0.01, "r²SCAN": 0.01}, "Marcus's_barrier_eV": {"DD-r²SCAN": 0.02, "HISS": 0.0}, "emitted_light_eV": {"DD-r²SCAN": 0.49, "HISS": 0.18}, "absorbed_light_that_frees_the_carrier_eV": {"HSE06": 2.95, "DD-r²SCAN": 2.73, "HISS": 2.47, "r²SCAN": 2.66}, "direct_multiphonon_cross_section_at_300_K_cm²": {"HSE06": 1.5e-16, "r²SCAN": 1.4e-16}, "in_HSE06": {"coupling_eV_per_u½Å": 0.042, "coupling_taken_at": "Hf_Si–Hf_Si(-2)", "Sommerfeld_factor_at_300_K": 0.0019, "coefficient_at_300_K_cm³_per_s": 2e-09, "cross_section_cm²": {"150 K": 2.3e-17, "450 K": 3.3e-16}, "its_activation_energy_near_300_K_eV": 0.06}}, "hole_capture": {"reaction": "Hf_Si–Hf_Si(-2) + h⁺ → Hf_Si–Hf_Si(-1)", "centre": "attractive", "energy_released_eV": {"HSE06": 4.8, "DD-r²SCAN": 5.51, "HISS": 5.47, "r²SCAN": 4.24}, "barrier_rests_on_an_extended_curve_in": "HSE06", "barrier_on_the_curves_eV": {"HSE06": "over 2.5", "DD-r²SCAN": "over 2.5", "HISS": "over 2.5"}, "Marcus's_barrier_eV": {"DD-r²SCAN": "over 2.5", "HISS": "over 2.5"}, "emitted_light_eV": {"HSE06": 2.81, "DD-r²SCAN": 4.22, "HISS": 4.15, "r²SCAN": 2.33}, "its_width_at_0_K_eV": {"HSE06": 0.62, "DD-r²SCAN": 0.63, "HISS": 0.64, "r²SCAN": 0.61}, "absorbed_light_that_frees_the_carrier_eV": {"HSE06": 5.75, "DD-r²SCAN": 6.46, "HISS": 6.45}, "doubts_on_the_cross_section": "An attractive centre often captures much faster through its hydrogen-like states.", "direct_multiphonon_cross_section_at_300_K_cm²": {"HSE06": "under 1e-24", "r²SCAN": 5.9e-24}, "in_HSE06": {"coupling_eV_per_u½Å": 0.0031, "coupling_taken_at": "Hf_Si–Hf_Si(-1)", "Sommerfeld_factor_at_300_K": 41.0}}, "agreement_between_methods": {"the_level_lies": {"in the gap's upper half": "HSE06, DD-r²SCAN, HISS and r²SCAN"}, "the_lower_barrier_on_the_curves_is": {"the electron's": "HSE06, DD-r²SCAN, HISS and r²SCAN"}, "the_electron's_capture_is": {"inverted": "HSE06, DD-r²SCAN and HISS", "not inverted": "r²SCAN"}, "the_hole's_capture_is": {"inverted": "HSE06, DD-r²SCAN, HISS and r²SCAN"}, "range_of_λ_among_the_hybrids_as_percent_of_its_mean": 28}, "atoms_in_HSE06": {"orbital_that_takes_the_carrier": "By Löwdin's projections at x = 0.5 and one k-point, which can make like atoms differ, it has 30% on Hf2 (mostly d), 27% on Hf1 (mostly d), 12% on Si1 (mostly p) and 6% on N3 (mostly p), and 1% on the half of the atoms that is furthest from the defect.", "bonds_and_near_distances_that_change_most_Å_from_-1_to_-2": ["Si2–N3 2.968 → 2.074", "Si1–N3 1.682 → 1.838", "N10–Si2 1.736 → 1.887", "N8–Hf2 2.791 → 2.901", "N9–Si1 1.740 → 1.825", "Hf1–N3 2.019 → 2.086"], "columns": "atom | place at x = 0, in Å from the defect's middle | move to x = 1, in Å | moments at x = 0 and 1, in μB | Bader charges likewise", "nearest_atoms": ["Hf1 | 1.06 0.84 -0.69 | 0.01 0.04 0.07 | 0.27 0.00 | 2.26 2.24", "Hf2 | -1.06 -0.84 0.69 | -0.01 0.10 0.05 | 0.33 0.00 | 2.21 2.27", "N1 | -0.50 -0.28 -1.12 | 0.05 -0.04 0.02 | 0.04 0.00 | -2.02 -2.03", "N2 | 2.50 -0.53 -0.77 | -0.02 0.01 -0.03 | 0.01 0.00 | -2.23 -2.22", "N3 | 0.90 1.86 1.04 | 0.64 0.21 -0.01 | 0.05 0.00 | -2.29 -2.27", "N4 | -0.38 -0.27 2.51 | 0.05 -0.15 0.08 | 0.03 0.00 | -2.29 -2.25", "N5 | -1.57 -2.80 0.68 | 0.00 0.06 0.01 | 0.01 0.00 | -2.24 -2.26", "N6 | 0.89 1.80 -2.50 | -0.02 -0.02 0.02 | 0.02 0.00 | -2.26 -2.27", "N7 | -2.97 -0.07 0.69 | -0.02 0.01 0.01 | 0.01 0.00 | -2.24 -2.24", "N8 | 1.17 -2.52 0.70 | 0.03 -0.03 -0.01 | 0.01 0.00 | -2.39 -2.39", "Si1 | 0.93 0.76 2.30 | -0.06 -0.05 -0.23 | 0.08 0.00 | 3.19 2.33", "Si2 | 3.61 3.01 0.70 | -0.21 -0.08 0.04 | 0.00 0.00 | 3.18 3.17", "N9 | 0.92 1.71 3.76 | -0.07 -0.06 -0.12 | 0.01 0.00 | -2.40 -2.38", "N10 | 5.04 4.00 0.68 | -0.07 -0.03 0.01 | 0.00 0.00 | -2.39 -2.36"]}, "curves_in_HSE06": {"columns": "x | Q in u½Å | the cell's energy in eV above its own minimum, of Hf_Si–Hf_Si(-1) | of Hf_Si–Hf_Si(-2). Brackets mark a point that the curve leaves out, as one charge's electrons are changing their state there or before it, and a dash one that wasn't obtained.", "points": ["-0.88 | -3.76 | 2.616 | 3.926", "-0.67 | -2.87 | 1.423 | 2.668", "-0.47 | -1.98 | 0.630 | 1.772", "-0.26 | -1.09 | 0.174 | 1.169", "0.00 | 0.00 | 0.000 | 0.738", "0.17 | 0.71 | 0.063 | 0.568", "0.33 | 1.42 | 0.233 | 0.437", "0.50 | 2.13 | 0.492 | 0.311", "0.67 | 2.84 | 0.830 | 0.178", "0.83 | 3.55 | 1.252 | 0.058", "1.00 | 4.26 | 1.785 | 0.000", "1.28 | 5.45 | 3.104 | 0.314", "1.37 | 5.83 | 3.730 | 0.632", "1.50 | 6.40 | 4.984 | 1.466", "1.62 | 6.88 | (6.499) | 2.687"]}, "host_crystal": {"primitive_cell_Å": ["0.0000 0.0000 -2.9061", "3.8027 -6.5865 0.0000", "-7.6055 0.0000 0.0000"], "supercell_matrix": [[0, 2, 1], [0, 1, -1], [-4, -1, 0]], "nearest_image_Å": 13.2, "means_over_directions_in_r²SCAN": {"optical_permittivity": 4.02, "static_permittivity": 7.75, "mean_longitudinal_optical_phonon_meV": 130}, "masses_of_one_band_and_valley_in_HSE06": {"electron": {"density_of_states": 0.71, "harmonic_mean": 0.47}, "hole": {"density_of_states": 1.0, "harmonic_mean": 0.96}}}, "notes_on_the_results": {"notes_with_values_in_HSE06_unless_they_name_another_method": ["In HSE06 and r²SCAN an atom moves by over 0.6 Å, so one straight vibration describes the change only roughly.", "In DD-r²SCAN and HISS an atom ended over 0.25 Å from its start, so the values are for another structure than HSE06's."]}, "run_times": ["HSE06 relaxation and search for lower electronic states in our DFT code, 3 runs (168 atoms): 24 to 26 s each on one H100.", "HSE06 in our DFT code: both charges' relaxations, the points of both curves, and the searches for lower electronic states (168 atoms): 182 s on one H100.", "HSE06 relaxation of the perfect supercell, and band edges in the primitive cell, in our DFT code (168 atoms): 27 s on one H200.", "HSE06 electron–phonon couplings with the band edges in our DFT code (168 atoms): 103 s on one H100.", "DD-r²SCAN in our DFT code: both charges' relaxations, the points of both curves, and the searches for lower electronic states (168 atoms): 216 s on one H100.", "DD-r²SCAN relaxation of the perfect supercell, and band edges in the primitive cell, in our DFT code (168 atoms): 17 s on one H200.", "HISS in our DFT code: both charges' relaxations, the points of both curves, and the searches for lower electronic states (168 atoms): 285 s on one H100.", "HISS relaxation of the perfect supercell, and band edges in the primitive cell, in our DFT code (168 atoms): 37 s on one H200.", "r²SCAN in our DFT code: both charges' relaxations, the points of both curves, and the searches for lower electronic states (168 atoms): 832 s on 32 vCPUs (AMD EPYC 9755).", "r²SCAN relaxation of the perfect supercell, and band edges in the primitive cell, in our DFT code (168 atoms): 12 s on 32 vCPUs (AMD EPYC)."]}